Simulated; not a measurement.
{"formula": "Co2IrPt", "space_group": "R-3m", "property": "magnetic ground state among collinear orders", "method": {"name": "r²SCAN", "program": "dft", "known_error": "On metals of V to Ni other than oxides and halides in our tests, it told rightly whether a magnet has a net moment or is an antiferromagnet in 82 of 96, made strong magnets' net moments 14% too large on average, and gave moments to 13 of 22 that have no magnetic order. Its competing phases and elements may have used any of our builds. Put on one zero, their energies agreed within 0.13 meV per atom in nine of ten, but about one magnetic run in fifty ended in another state."}, "notes": ["The moments are spins alone, and a site's is that within a sphere whose radius is about 0.4 of its atom's shortest bond.", "The values with spin–orbit coupling rest on a further run, with no atom moved and the spins started along c. All the others leave it out.", "Moments that are too large can reverse the polarisation's sign, as they do in iron.", "r²SCAN puts the magnetic metals Cr, Fe and Co too low in energy beside many of their compounds, so one that has been made can seem unstable, most of all where that element is among its competing phases.", "In our tests r²SCAN made most magnetic metals' net moments too large, a few by over half. A weak moment can be several times too large, and even a large one may not be real."], "caution": "Some of these results are doubtful; see the notes after them.", "structure": {"cell": {"a": 2.669, "c": 25.549}, "sites": [["Co", "6c", 0, 0, 0.2512], ["Ir", "3a", 0, 0, 0], ["Pt", "3b", 0, 0, 0.5]], "relaxed_in": "r²SCAN", "starting_structure": "a calculated one from the Alexandria database"}, "values": {"magnetic_order": "ferromagnetic", "kind_of_order_is_decided_in_this_method": false, "net_moment_μB_per_formula_unit": 4.86, "magnetisation_T": 1.08, "site_moments_μB": {"Co": 2.13, "Ir": 0.55, "Pt": 0.32}, "spin_polarisation_at_fermi_level_percent": -67, "with_spin_orbit": {"sizes_of_spin_moments_μB": {"Co": 2.11, "Ir": 0.49, "Pt": 0.3}, "net_spin_moment_μB_per_formula_unit": 4.72}, "without_it_on_the_same_k_points": {"sizes_of_spin_moments_μB": {"Co": 2.13, "Ir": 0.56, "Pt": 0.31}, "net_spin_moment_μB_per_formula_unit": 4.84}, "list_of_orders": [{"order": "parallel spins", "energy_meV_per_magnetic_atom": 0}, {"order": "spins opposed in none of the Co–Co pairs at 2.67 Å, all at 4.48 Å and none at 4.59 Å", "energy_meV_per_magnetic_atom": 4.1}, {"order": "spins opposed in none of the Co–Co pairs at 2.67 Å, all at 4.48 Å and all at 4.59 Å", "energy_meV_per_magnetic_atom": 48}, {"order": "spins opposed in none of the Co–Co pairs at 2.67 Å, none at 4.48 Å and all at 4.59 Å", "energy_meV_per_magnetic_atom": 57}]}, "ground_state": {"method": "r²SCAN", "program": "dft", "energy_above_hull_meV_per_atom": 97}, "notes_on_the_results": {"notes": ["By their coarse meshes of k-points, the list's energies can be several meV off.", "The polarisation is averaged over about 0.1 eV, and is negative since it favours the minority spin.", "The magnetic order is undecided, since the lowest states are too close to rank with confidence. One of them has opposed spins and no net moment, and the values are for another.", "This is the lowest state found from 12 collinear starts. The list's distances and energies, per Co, are from rougher runs with fewer k-points, on the structure relaxed from parallel spins. With the two compared states relaxed and with the full k-points, the best other state lies 0.5 meV per Co higher. The best other state turns over less often than the simplest orders do, as with two layers up and two down, or unevenly, as with one spin in four. Against parallel spins, the lowest of the simplest lies at +48 meV per Co with the full k-points. The list leaves out further states, from +101 up."]}}